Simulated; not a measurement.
{"property": "core-level binding energies and their shifts (XPS)", "surface": "bare C54-TiSi₂(001)", "species": "SiH3(NSi2H6) (trisilylamine), after a reaction on the surface. It is split into H8NSi3 (bonded to the surface's Si and Ti) and H (bonded to the surface's Si and Ti). Within the adsorbate 1 Si–H bond opened. Within the slab 3 Si–Si and 2 Si–Ti bonds opened and 1 Si–Ti and 2 Si–Si bonds formed.", "structure_from": "r²SCAN+rVV10 in our DFT code relaxed it, after a search with a learned potential. That search was for the whole adsorbate and met this product on the way, so other products may lie lower, and the barrier to it wasn't calculated. In that functional it lies at -2.13 eV from the clean slab and the free adsorbate.", "series": ["Core levels of the products of the adsorption of the monoaminosilanes on bare C54-TiSi₂(001), changing the amino group", "Core levels of the products of the adsorption of SiH3(NSi2H6) on bare silicides and aluminides, changing the compound"], "slab": "The slab was cut from the bulk crystal, with 4 atomic layers. The lowest 2 are held at the bulk's places. Here its cell has 32 Ti, 67 Si, 9 H and N in all, on 1.57 nm², which makes 0.64 of the added species per nm². This four-layer slab takes a slight (2×1) distortion, which is calculated and not a measured one. The clean face is metastable, as a rearranged form of a slab of 96 atoms lies about 1.1 eV lower in r²SCAN+rVV10.", "definition": "A binding energy is the energy that takes one electron out of that atom's core shell, with the other electrons relaxed and the nuclei held, as in the main line of an X-ray photoelectron spectrum (XPS). It counts from the Fermi level. For a shift from a gas, the clean face's work function is added. A shift is this line less the other, so that a positive one is a higher binding energy. Its initial-state part is the change in the depth of the shell's Kohn–Sham level without a hole, and its final-state part is the rest, which is negative where the hole is better screened. Satellites, multiplets and vibrations are left out.", "method": "Plane-wave PAW DFT in VASP 6.6.1, in r²SCAN, RPBE and PBEsol, all on that one structure, with a cutoff of 450 eV, real-space projectors, Gaussian smearing of 0.15 eV, a Γ-centred 3×3 mesh, and the Coulomb kernel cut off across the vacuum. The PAW files are Ti_sv, Si_GW, H and N_GW. Each energy is the difference of two self-consistent total energies, with and without the hole (ΔSCF). The hole is spherical and has no spin, and the rest of the core is frozen. The runs have no spin. The electron goes to the Fermi level. Our own classical correction, for a charge and its mirror image with the calculated dipole, takes out the repulsion of the hole's periodic images. Charges are Bader's, from critic2, and count the hole's own. They're only a rough guide to a shift, since a hole makes its atom's basin swell, and the border between two atoms of one element moves easily. So a species' gain of Bader electrons overstates what the hole draws from the slab, most of all where its atom is bonded to the surface. A bond here is a distance within about 0.4 Å of the sum of two covalent radii. For H that is 0.3 Å, but one of the species' that bridges to the surface stays bonded until it's about a fifth further off than in the free molecule.", "scale": "The calculation gives only differences, so each functional is made to match one measured line of each element, which no shift depends on: Si 2p3/2 at 107.1 eV in SiH4 gas (our estimate from the 107.3 eV that Ozaki et al., 2016 give for Si 2p, which we take for the doublet's centre); N 1s at 405.52 eV in NH3 gas (as given by Jana and Herbert, 2023); Ti 2p3/2 at 453.8 eV from the Fermi level in titanium (as given by the X-Ray Data Booklet).", "known_errors": "Our lab check was on faces of metals, clean and with atoms or small molecules. r²SCAN missed 19 measured shifts of the substrate's own top atoms by 0.07 eV on average, or 20% of their mean size (RPBE by 0.06 eV and PBEsol by 0.06 eV), and by 0.1 at most, and had the right sign in 15 of the 15 of 0.2 eV or more. It missed 34 binding energies by 0.20 eV on average, or 0.05% (RPBE by 0.26 eV and PBEsol by 0.27 eV), and by 0.7 at most. In a change of those from one species or surface to another it missed by 0.29 eV, or 23% of the changes' mean size. That met our own marks. It had no case like this one, with such a species on this sort of substrate, so these values' errors may be larger. The scale of Ti is set in a metallic crystal, and carries over to other materials less well. On such scales r²SCAN's binding energies of gases were off from measurements by -0.1 to +0.1 eV for Sn, -1.2 to -0.3 eV for Ti, -1.1 to -0.3 eV for Cr, +0.3 to +0.4 eV for Fe and +0.2 to +0.9 eV for Co (at most 0.3%), and no other element was tested. A distance between such a line and another element's has that error too, and shifts between like compounds should be surer. On the molecules by which we chose the PAW files, r²SCAN's shifts differed on average from those of all-electron PySCF, whose whole core relaxes, by 0.18 eV for Si (7%; 6 molecules; 0.11 eV in the final-state part alone), 0.04 eV for N (1%; 8 molecules; 0.02 eV in the final-state part alone) and 0.09 eV for Ti (3%; 3 molecules; 0.10 eV in the final-state part alone). In tests on Al, Cu or Ru, a line moved by 0.02 eV on average and 0.07 at most with the holes twice as far apart, at the same coverage (6 holes, in PBEsol); by 0.01 eV on average and 0.02 at most with a finer k-mesh (6 holes, in PBEsol); by 0.04 eV on average and 0.14 at most with a cutoff of 600 eV and exact projectors (6 holes, in r²SCAN). At the top of a tall species the holes' distance moved one by 0.11 eV. No thicker slab of a metal was tested. No shift of a surface species from a free molecule was checked against measurements, and such a one also has the error of the face's vacuum level. The lines are for this coverage, and include the field of the species in the other cells. In three PBEsol tests outside metals, a quarter of the coverage moved a line by 0.14 to 0.37 eV, or 14 to 27% of the species' change to the vacuum level. A line also depends on its structure: bonds 0.02 Å shorter moved one molecule's Hf 4f by 0.22 eV.", "not_calculated": "The lines of 1 further sort of atom in or beside the species.", "substrate": {"about": "Its own lines are of a hole in a supercell of 108 atoms of the bulk crystal, at the slab's calculated lattice. The scales' crystals have lattices of their own, so even a pure metal's line can differ a little from the one that sets its scale.", "binding_energy_eV": {"Ti 2p3/2": {"r²SCAN": 453.35, "RPBE": 453.39, "PBEsol": 453.36}, "Si 2p3/2": {"r²SCAN": 98.97, "RPBE": 99.08, "PBEsol": 99.16}}, "clean_face's_work_function_eV": {"r²SCAN": 3.76, "RPBE": 3.66, "PBEsol": 3.84}, "work_function_with_the_species_in_r²SCAN_eV": 3.95}, "lines": [{"line": "Si 2p3/2", "atom": "Si1", "which_is": "Si in H8NSi3, bonded to 2 H and N, and to Si and Ti of the surface", "atoms_like_it_with_itself": 1, "bond_lengths_ang": {"H": [1.49, 1.57], "N": [1.76], "surface Si": [2.32], "surface Ti": [2.72]}, "height_over_the_clean_face's_outermost_heavy_atom_ang": 1.8, "binding_energy_eV": {"r²SCAN": 100.63, "RPBE": 100.61, "PBEsol": 100.62}, "shifts": [{"from": "the substrate's own line", "eV": {"r²SCAN": 1.66, "RPBE": 1.53, "PBEsol": 1.46}, "initial-state_part_in_r²SCAN_eV": 1.0, "final-state_part_in_r²SCAN_eV": 0.66}, {"from": "free SiH3(NSi2H6)'s Si bonded to 3 H and N", "eV": {"r²SCAN": -2.76, "RPBE": -2.81, "PBEsol": -2.64}, "initial-state_part_in_r²SCAN_eV": 0.32, "final-state_part_in_r²SCAN_eV": -3.08}], "in_r²SCAN": {"bader_charge_without_and_with_the_hole_e": [1.83, 0.83], "species'_gain_of_bader_electrons_with_the_hole": 1.18, "correction_for_the_hole's_images_already_included_eV": 0.0}}, {"line": "N 1s", "atom": "N2", "which_is": "N in H8NSi3, bonded to 3 Si, and to Ti of the surface", "atoms_like_it_with_itself": 1, "bond_lengths_ang": {"Si": [1.73, 1.76, 1.93], "surface Ti": [2.44]}, "height_over_the_clean_face's_outermost_heavy_atom_ang": 1.9, "binding_energy_eV": {"r²SCAN": 397.73, "RPBE": 397.71, "PBEsol": 397.88}, "shifts": [{"from": "free SiH3(NSi2H6)'s N bonded to 3 Si", "eV": {"r²SCAN": -2.38, "RPBE": -2.43, "PBEsol": -2.28}, "initial-state_part_in_r²SCAN_eV": 0.38, "final-state_part_in_r²SCAN_eV": -2.76}], "in_r²SCAN": {"bader_charge_without_and_with_the_hole_e": [-2.26, -1.76], "species'_gain_of_bader_electrons_with_the_hole": 0.89, "correction_for_the_hole's_images_already_included_eV": -0.01}}, {"line": "Si 2p3/2", "atom": "Si3", "which_is": "Si in H8NSi3, bonded to 3 H and N, and to Ti of the surface", "atoms_like_it_with_itself": 1, "bond_lengths_ang": {"H": [1.5, 1.5, 1.72], "N": [1.93], "surface Ti": [2.56]}, "height_over_the_clean_face's_outermost_heavy_atom_ang": 2.0, "binding_energy_eV": {"r²SCAN": 99.92, "RPBE": 99.93, "PBEsol": 99.95}, "shifts": [{"from": "the substrate's own line", "eV": {"r²SCAN": 0.95, "RPBE": 0.86, "PBEsol": 0.79}, "initial-state_part_in_r²SCAN_eV": 0.28, "final-state_part_in_r²SCAN_eV": 0.67}, {"from": "free SiH3(NSi2H6)'s Si bonded to 3 H and N", "eV": {"r²SCAN": -3.48, "RPBE": -3.49, "PBEsol": -3.31}, "initial-state_part_in_r²SCAN_eV": -0.4, "final-state_part_in_r²SCAN_eV": -3.08}], "in_r²SCAN": {"bader_charge_without_and_with_the_hole_e": [1.96, 1.18], "species'_gain_of_bader_electrons_with_the_hole": 0.93, "correction_for_the_hole's_images_already_included_eV": -0.01}}, {"line": "Si 2p3/2", "atom": "Si4", "which_is": "Si in H8NSi3, bonded to 3 H and N, and to Ti of the surface", "atoms_like_it_with_itself": 1, "bond_lengths_ang": {"H": [1.47, 1.48, 1.54], "N": [1.73], "surface Ti": [2.82]}, "height_over_the_clean_face's_outermost_heavy_atom_ang": 2.9, "binding_energy_eV": {"r²SCAN": 101.32, "RPBE": 101.25, "PBEsol": 101.21}, "shifts": [{"from": "the substrate's own line", "eV": {"r²SCAN": 2.34, "RPBE": 2.17, "PBEsol": 2.06}, "initial-state_part_in_r²SCAN_eV": 1.07, "final-state_part_in_r²SCAN_eV": 1.27}, {"from": "free SiH3(NSi2H6)'s Si bonded to 3 H and N", "eV": {"r²SCAN": -2.08, "RPBE": -2.17, "PBEsol": -2.05}, "initial-state_part_in_r²SCAN_eV": 0.39, "final-state_part_in_r²SCAN_eV": -2.47}], "in_r²SCAN": {"bader_charge_without_and_with_the_hole_e": [2.68, 1.83], "species'_gain_of_bader_electrons_with_the_hole": 0.72, "correction_for_the_hole's_images_already_included_eV": -0.02}}, {"line": "Ti 2p3/2", "atom": "Ti5", "which_is": "surface Ti bonded to H and 7 Si, and to N and Si of the species", "atoms_like_it_with_itself": 1, "bond_lengths_ang": {"H": [2.04], "Si": "2.59 to 2.92", "species N": [2.44], "species Si": [2.82]}, "height_over_the_clean_face's_outermost_heavy_atom_ang": 0.1, "binding_energy_eV": {"r²SCAN": 453.98, "RPBE": 453.98, "PBEsol": 453.96}, "shifts": [{"from": "the substrate's own line", "eV": {"r²SCAN": 0.62, "RPBE": 0.59, "PBEsol": 0.6}, "initial-state_part_in_r²SCAN_eV": 1.05, "final-state_part_in_r²SCAN_eV": -0.43}], "in_r²SCAN": {"bader_charge_without_and_with_the_hole_e": [1.31, 0.9], "correction_for_the_hole's_images_already_included_eV": 0.0}}, {"line": "Si 2p3/2", "atom": "Si6", "which_is": "surface Si bonded to 2 Si and 4 Ti, and to Si of the species", "atoms_like_it_with_itself": 1, "bond_lengths_ang": {"Si": [2.41, 2.53], "Ti": [2.5, 2.66, 2.78, 2.92], "species Si": [2.32]}, "height_over_the_clean_face's_outermost_heavy_atom_ang": -0.1, "binding_energy_eV": {"r²SCAN": 99.13, "RPBE": 99.22, "PBEsol": 99.31}, "shifts": [{"from": "the substrate's own line", "eV": {"r²SCAN": 0.15, "RPBE": 0.14, "PBEsol": 0.16}, "initial-state_part_in_r²SCAN_eV": 0.17, "final-state_part_in_r²SCAN_eV": -0.02}], "in_r²SCAN": {"bader_charge_without_and_with_the_hole_e": [-0.47, -1.43], "correction_for_the_hole's_images_already_included_eV": 0.0}}, {"line": "Si 2p3/2", "atom": "Si7", "which_is": "surface Si bonded to H, Si and 4 Ti", "atoms_like_it_with_itself": 1, "bond_lengths_ang": {"H": [1.65], "Si": [2.53], "Ti": [2.58, 2.63, 2.73, 2.87]}, "height_over_the_clean_face's_outermost_heavy_atom_ang": 0.0, "binding_energy_eV": {"r²SCAN": 99.49, "RPBE": 99.55, "PBEsol": 99.63}, "shifts": [{"from": "the substrate's own line", "eV": {"r²SCAN": 0.51, "RPBE": 0.47, "PBEsol": 0.47}, "initial-state_part_in_r²SCAN_eV": 0.61, "final-state_part_in_r²SCAN_eV": -0.1}], "in_r²SCAN": {"bader_charge_without_and_with_the_hole_e": [-0.04, -0.68], "correction_for_the_hole's_images_already_included_eV": 0.0}}, {"line": "Ti 2p3/2", "atom": "Ti8", "which_is": "surface Ti bonded to 2 H and 8 Si, and to Si of the species", "atoms_like_it_with_itself": 1, "bond_lengths_ang": {"H": [1.94, 2.0], "Si": "2.56 to 2.92", "species Si": [2.72]}, "height_over_the_clean_face's_outermost_heavy_atom_ang": 0.1, "binding_energy_eV": {"r²SCAN": 454.01, "RPBE": 454.01, "PBEsol": 453.97}, "shifts": [{"from": "the substrate's own line", "eV": {"r²SCAN": 0.66, "RPBE": 0.61, "PBEsol": 0.6}, "initial-state_part_in_r²SCAN_eV": 0.97, "final-state_part_in_r²SCAN_eV": -0.31}], "in_r²SCAN": {"bader_charge_without_and_with_the_hole_e": [1.3, 0.9], "correction_for_the_hole's_images_already_included_eV": 0.0}}], "agreement_of_the_functionals": {"shifts_whose_sign_they_agree_on": 11, "shifts_whose_sign_they_disagree_on": 0, "their_mean_span": "0.13 eV, or 8% of the shifts' mean size"}, "clean_face's_top_atoms'_binding_energies_in_r²SCAN_eV": ["Si bonded to 2 Si and 4 Ti, 0.1 Å deep: 99.04", "Ti bonded to 8 Si, 0.1 Å deep: 453.74", "Ti bonded to 10 Si, 2.2 Å deep: 453.35", "Ti bonded to 10 Si, 2.1 Å deep: 453.68", "Si bonded to 2 Si and 5 Ti, 2.2 Å deep: 99.11"], "structure": {"about": "In Å, with z along the outward normal. The atoms with lines are numbered, and the rest of the species and the slab's nearest atoms follow.", "cell_ang": [[12.547, 0.0, 0.0], [-1.763, 12.492, 0.0], [0.0, 0.0, 21.0]], "atoms": ["Si1 0.00 0.00 0.00", "N2 -0.90 1.51 0.14", "Si3 -2.81 1.33 0.30", "Si4 -0.15 2.73 1.11", "Ti5 0.23 2.67 -1.68", "Si6 1.34 0.13 -1.89", "Si7 2.10 -2.70 -1.77", "Ti8 -0.56 -2.08 -1.66", "H -0.92 -1.26 0.14", "H 0.89 -0.13 1.19", "H 0.67 2.22 2.24", "H 0.87 3.36 0.14", "H -1.06 3.80 1.54", "H -2.77 0.08 1.13", "H -3.01 2.45 1.27", "H -4.52 1.19 0.07", "H 1.04 -2.28 -0.58", "Ti -4.36 1.13 -1.74", "Si 0.64 1.32 -3.86", "Ti 1.60 -1.34 -3.90", "Si 2.44 -3.92 -3.96", "Si 3.06 1.97 -1.85", "Si -2.40 -0.37 -2.13", "Si -0.25 3.91 -3.90", "Si 4.71 -2.94 -1.83", "Ti 2.96 -5.19 -1.85", "Si -1.00 -0.89 -3.98", "Si -0.16 -3.48 -3.88", "Ti 3.92 -0.49 -1.90", "Si 1.94 4.80 -1.86", "Si -3.19 -2.40 -1.10", "Si -0.60 5.27 -1.80", "Si 0.36 -4.84 -1.73", "Si -2.16 -4.36 -1.80", "Si -2.61 3.10 -1.86", "Si 3.33 0.80 -3.98", "Si -7.00 1.76 -1.88", "Si -5.15 3.74 -1.79", "Si 4.31 -1.86 -3.97", "Ti 2.47 3.38 -3.93"]}, "run_times": ["the ground state of a slab in VASP, in PBEsol and then RPBE and then r²SCAN (109 atoms): 2,035 s on 16 vCPUs (AMD EPYC).", "a core hole of a slab in VASP, in PBEsol and then RPBE and then r²SCAN, 8 runs (109 atoms): 2,209 to 5,153 s each on 16 vCPUs (AMD EPYC, Intel Xeon)."]}